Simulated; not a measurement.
{"film": "amorphous In–Ga–Zn oxide (In:Ga:Zn = 5:1:3)", "defect": "an oxygen vacancy", "method": "Plane-wave PAW DFT in VASP 6.6.1, with the potentials In_d, Ga_d_GW, Zn, O and H, at 450 eV, in a periodic amorphous cell of about 72 metal atoms, made self-consistent at the one k-point (¼, ¼, ¼). Each run begins with a rough one in PBEsol, which in a charged cell gives a BRMIX warning, as it starts from neutral atoms. Every run is a single point at a structure that r²SCAN relaxed in our DFT code, in a cell that a learned potential had quenched. A defect's structure is a minimum from a search about one site. It needn't be the lowest there, nor its charge the stable one. The cell has one defect for about 100 O, and a uniform background cancels any charge. Its O are matched to the perfect film's by the least movement, which also names any vacant site, and a distance from the defect is from the nearest of that site and its H. The O K edge is the absorption of X-rays by one O's 1s electron, in the dipole approximation, as the mean of three polarisations. The cell is made self-consistent, without spin, with a whole 1s electron or half of one taken from that O and from the cell, in the meta-GGA r²SCAN or LAK. With that density held, the empty levels are found at four special k-points. A line's energy is its level, plus the cost in total energy of the whole hole in the same functional, plus one constant for each method, which puts crystalline ZnO's highest peak at 537.6 eV, the median of seven published spectra, which span 1.1 eV. Lines are Gaussians, 1 eV wide at half height, and there are no vibrations or excitations of a second electron. Everything is for 528 to 548 eV. The edge is where the cross-section first reaches 0.25 Mb, the mean energy is weighted by it, and a peak is a maximum that stands out by 3% of the highest. An initial-state shift is the depth of r²SCAN's 1s level with no hole, less the mean in the perfect cell. For that, the levels of the half of the atoms that lie furthest from the defect are aligned with the perfect cell's. The O is the hydroxyl's, or at a vacancy the one within 4 Å whose level the vacancy changes most, up or down. It's compared with the O at the same site of the perfect film. A film's spectrum would be the mean over all its O. The initial-state shifts aren't corrected for the charged defect's periodic images or background. In, Ga and Zn count as bonded to O within 2.65, 2.35 and 2.5 Å, and to H within 2.45, 2.2 and 2.25, and H to O within 1.3.", "film's_making": "The film is modelled by 6 cubic, periodic and stoichiometric cells of 168 atoms, with no surface and no hydrogen of their own. A learned potential cooled each from a melt, at 10 K/ps from 1,900 to 700 K, at no pressure. 2 more of this film's cells were dropped for beginning to crystallise. r²SCAN relaxed the cells to zero pressure, though a cube keeps a shear stress of about 1 GPa, and aged them: it put a vacancy (neutral, and +2) or a proton at each O, or a hydride beside each metal atom, relaxed, undid that and relaxed again, and kept any form that was over 0.04 eV lower with no O–O or metal–metal bond. A wider search can still find lower ones. A sputtered or ALD film isn't made so, and its structure may differ.", "known_errors": "At three sites in r²SCAN with a whole hole, a 3×3×3 mesh in place of the four k-points changed the cross-section by 1% on average, and moved the edge and peaks by at most 0.1 eV, though a faint peak can come or go. No larger cell was tried, and no second code has repeated a spectrum.", "lab_check": "Six measured peaks of crystalline β-Ga₂O₃, In₂O₃ and Mg(OH)₂ were compared with our nearest ones. On the scale that we had fixed beforehand, from the highest peaks of ZnO and MgO, r²SCAN's with a whole hole were 1.0 eV off on average, or 30% of the peaks' spacing, which misses our bar of 15%. That matched different peaks of MgO, so after seeing the spectra we set the scale here on ZnO alone. On it the miss is 0.5 eV (15%) with a whole hole in either functional, which is no fresh test. Half a hole does as well on the oxides, but gives no separate first peak in the hydroxide. The heights weren't checked, and we found no measured spectrum of a film like these or of a defect.", "series": "O K edges: oxygen vacancies in amorphous In–Ga–Zn oxide (In:Ga:Zn = 5:1:3)", "cell": {"name": "cell 4, site 110", "atoms_with_no_defect": "In40 Ga8 Zn24 O96", "side_Å": 13.02, "film's_density_g/cm³": 6.31}, "charge": "+2", "metals_about_the_vacant_site_in_the_perfect_film": "In3Zn", "atoms_within_4_Å_of_the_defect_or_described_below,_by_their_numbers_in_this_cell,_xyz_in_Å": "the vacant site: 0.00 0.00 0.00; In 3: 1.44 -1.62 -0.70; O 93: 0.92 -0.28 -2.15; In 37: -1.17 -1.35 2.02; Zn 48: 0.29 2.06 1.72; O 157: 0.05 0.38 2.68; O 88: 2.60 -0.52 0.59; In 8: -0.81 0.71 -2.60; O 72: 0.77 -2.24 1.63; O 159: -0.09 -2.99 -0.77; O 108: 1.65 2.62 0.54; O 89: -2.57 -1.86 0.53; O 166: -2.40 1.48 -1.58; O 79: 0.02 2.69 -1.89; O 135: -1.58 2.61 1.37; In 14: 1.84 -0.70 2.77; O 116: -1.85 -1.34 -2.73; In 28: -2.09 -2.85 -1.28; O 109: -2.87 -0.03 2.45; In 15: -1.71 3.32 -0.66", "about_this_form": ["The film doesn't go back once this defect is undone, so its changes include a lasting rearrangement."], "O": "atom 93", "is": "the most changed O within 4 Å", "neighbours_(and_how_many_O_each_metal_has)": "In at 2.04 Å (5 O), In at 2.04 Å (5 O), In at 2.13 Å (6 O)", "from_the_defect_Å": 2.35, "in_the_perfect_film": "In at 2.10 Å (5 O), In at 2.12 Å (6 O), Zn at 2.13 Å (5 O), In at 2.14 Å (6 O)", "moved_from_there_Å": 0.63, "initial-state_shift_in_r²SCAN_eV": -0.49, "of_which_the_change_from_the_perfect_film_eV": -0.6, "absorption_in_the_perfect_film": {"cross-section_in_Mb_at_every_0.5_eV_from_528_eV": {"r²SCAN, whole hole": "0.00 0.00 0.00 0.00 0.01 0.03 0.10 0.22 0.42 0.61 0.77 0.98 1.09 0.83 0.61 0.56 0.60 0.63 0.60 0.63 0.72 0.74 0.74 0.79 0.83 0.74 0.58 0.48 0.40 0.32 0.29 0.30 0.28 0.25 0.26 0.26 0.26 0.27 0.30 0.34 0.37", "r²SCAN, half a hole": "0.00 0.00 0.00 0.01 0.02 0.07 0.15 0.28 0.45 0.58 0.74 1.02 1.20 0.99 0.71 0.65 0.68 0.67 0.68 0.77 0.84 0.83 0.88 1.00 1.05 0.94 0.79 0.67 0.52 0.42 0.41 0.37 0.33 0.31 0.30 0.29 0.29 0.32 0.36 0.38 0.39", "LAK, whole hole": "0.00 0.00 0.00 0.00 0.01 0.05 0.12 0.25 0.44 0.59 0.72 0.94 1.06 0.82 0.61 0.58 0.60 0.60 0.58 0.61 0.68 0.71 0.71 0.76 0.78 0.70 0.56 0.47 0.39 0.31 0.28 0.30 0.27 0.25 0.25 0.25 0.25 0.27 0.30 0.35 0.37"}, "peaks_in_eV_(and_Mb)": {"r²SCAN, whole hole": "533.9 (1.10), 539.9 (0.83)", "r²SCAN, half a hole": "534.0 (1.20), 539.9 (1.05)", "LAK, whole hole": "533.9 (1.06), 539.9 (0.79)"}, "edge_eV": {"r²SCAN, whole hole": 531.58, "r²SCAN, half a hole": 531.39, "LAK, whole hole": 531.49}, "mean_energy_eV": {"r²SCAN, whole hole": 538.25, "r²SCAN, half a hole": 538.43, "LAK, whole hole": 538.23}}, "absorption_with_the_defect": {"cross-section_in_Mb_at_every_0.5_eV_from_528_eV": {"r²SCAN, whole hole": "0.00 0.00 0.00 0.00 0.02 0.07 0.18 0.36 0.52 0.66 0.83 0.90 0.77 0.63 0.62 0.63 0.59 0.56 0.55 0.56 0.60 0.67 0.71 0.64 0.55 0.54 0.54 0.49 0.45 0.40 0.38 0.36 0.35 0.36 0.39 0.42 0.41 0.40 0.38 0.38 0.39", "r²SCAN, half a hole": "0.00 0.00 0.00 0.02 0.06 0.13 0.25 0.36 0.45 0.60 0.85 1.03 0.92 0.72 0.70 0.72 0.71 0.68 0.61 0.63 0.72 0.81 0.82 0.74 0.70 0.72 0.67 0.60 0.55 0.50 0.46 0.43 0.41 0.44 0.46 0.46 0.46 0.43 0.42 0.43 0.44", "LAK, whole hole": "0.00 0.00 0.00 0.00 0.02 0.09 0.23 0.41 0.53 0.64 0.81 0.88 0.74 0.63 0.63 0.61 0.55 0.53 0.52 0.53 0.57 0.63 0.67 0.61 0.53 0.51 0.53 0.49 0.45 0.40 0.37 0.36 0.35 0.36 0.39 0.41 0.40 0.38 0.37 0.38 0.38"}, "peaks_in_eV_(and_Mb)": {"r²SCAN, whole hole": "533.4 (0.91), 538.9 (0.71), 545.5 (0.42)", "r²SCAN, half a hole": "533.5 (1.03), 538.7 (0.83), 545.2 (0.47)", "LAK, whole hole": "533.4 (0.89), 538.9 (0.67), 545.4 (0.41)"}, "edge_eV": {"r²SCAN, whole hole": 531.2, "r²SCAN, half a hole": 531.01, "LAK, whole hole": 531.06}, "mean_energy_eV": {"r²SCAN, whole hole": 538.59, "r²SCAN, half a hole": 538.69, "LAK, whole hole": 538.53}}, "change_from_the_perfect_film_eV": {"edge": {"r²SCAN, whole hole": -0.38, "r²SCAN, half a hole": -0.38, "LAK, whole hole": -0.44}, "mean energy": {"r²SCAN, whole hole": 0.34, "r²SCAN, half a hole": 0.25, "LAK, whole hole": 0.3}}, "run_times": ["r²SCAN ground state, with core levels and field gradients, in VASP, 2 runs (167 to 168 atoms): 646 to 676 s each on 16 vCPUs (AMD EPYC, Intel Xeon).", "r²SCAN single point with a core hole, and its absorption at that density, in VASP, 2 runs (167 to 168 atoms): 1,299 to 2,225 s each on 16 vCPUs (Intel Xeon).", "r²SCAN single point with half a core hole, and its absorption at that density, in VASP, 2 runs (167 to 168 atoms): 2,254 to 2,821 s each on 16 vCPUs (AMD EPYC, Intel Xeon).", "LAK single point with a core hole, and its absorption at that density, in VASP, 2 runs (167 to 168 atoms): 1,727 to 2,873 s each on 16 vCPUs (AMD EPYC).", "LAK ground state, with core levels and field gradients, in VASP, 2 runs (167 to 168 atoms): 630 to 1,178 s each on 16 vCPUs (AMD EPYC, Intel Xeon)."]}